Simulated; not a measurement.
{"reaction": "IrCp(CO)2 + NH3 → Ir(NH2)(CO)2 + CpH", "what": "Exchange of Cp in dicarbonyl(cyclopentadienyl)iridium with NH3, in the gas", "ligands": {"Cp": "cyclopentadienyl", "CO": "carbonyl", "NH2": "amido"}, "about": "Each species is calculated as one uncharged molecule in vacuum, in its lowest form found, whatever its form in a real solid, liquid or vapour. Molecules are chosen to fill series, and some have never been made.", "series": ["Exchange of Cp in MCp(CO)2 with NH3, in the gas", "Exchange of X in Ir(CO)2X with NH3, in the gas"], "method": {"program": "The DFT code, in Gaussian basis sets, with all electrons and scalar relativity (X2C).", "structures": "Shapes, conformers and spins were searched with the learned potential OrbMol-v2. The lowest few of each spin were then relaxed in PBE0-D3(BJ), which also gave the harmonic vibrations. That used x2c-TZVPPall on C and H, and the energies' basis on other atoms.", "energies": "Single points on those structures, each with a search for lower electronic states, in x2c-TZVPPall (quadruple zeta from K on) with added diffuse functions, and with no counterpoise correction. Open shells are unrestricted, and so is a singlet where that lowers it. Each species has the spin that is lowest in ωB97M-V, which is the main method. ωB97M(2) is a double hybrid. Its second-order term can fail badly for a partly filled d shell, above all in the first row.", "CCSD(T)": "On restricted Hartree–Fock orbitals, in x2c-TZVPPall, plus MP2's change on going to x2c-QZVPPall with added diffuse functions. Hf to Hg instead have cc-pwCVTZ-PP and cc-pwCVQZ-PP, with core potentials. The valence is correlated, with any shells just under it, and the rest is frozen. It isn't extrapolated to a complete basis.", "thermal_terms": "An ideal gas at 1 bar, of rigid rotors with PBE0-D3(BJ)'s unscaled harmonic vibrations. The entropy of modes under about 100 cm⁻¹ is damped by Grimme's formula. Only one conformer counts, so entropies and free energies of floppy molecules are rough. All the methods share these terms, and the spin–orbit shift.", "charges_and_bond_orders": "Intrinsic charges and spin populations come from the DFT code's own form of intrinsic atomic orbitals, and bond orders are Wiberg–Mayer indices in similar orbitals.", "spin_orbit_coupling": "Its shift is that of self-consistent two-component PBE0, in a triple-zeta basis with spin–orbit core potentials on heavy atoms. A light degenerate radical has its first-order lowering instead, and a free F, Cl or Br atom has its hydride's shift plus that lowering (an atom's from the DFT code's built-in PBE atom)."}, "check_against_measurements": "This reaction counts as unchecked, as the check had too few cases like it. On 30 measured exchange enthalpies (nearly all the mean, per ligand, of replacing all of a centre's halides, methyls or hydrides with HF or water), ωB97M-V is off by a mean of 5 kJ/mol (11%), and passes the marks that were set beforehand.", "check_of_the_search": "Of 139 random reactions that were searched again, with 2.5 times the effort and other random starts, 0 of 263 species and 2 of 32 saddles came out over 4 kJ/mol lower. The largest fall in a barrier was 41 kJ/mol (13%). The reaction enthalpies moved by a mean of 0.1 kJ/mol (0.04%). That leaves out 1 whose repeat hadn't ended.", "products_less_reactants": {"enthalpy_at_298_K_kJ_per_mol": {"ωB97M-V": 164.7, "PBE0-D3(BJ)": 153.7, "r²SCAN-D4": 139.1, "ωB97M(2)": 177.9, "CCSD(T)": 154.6}, "agreement": "The 5 values agree on its sign. They span 39 kJ/mol, or 24% of ωB97M-V's.", "its_parts_kJ_per_mol": {"ωB97M-V electronic energy": 167.9, "spin–orbit shift": 0.0, "PBE0-D3(BJ) zero-point energy": -0.1, "heating to 298 K": -3.1}, "PBE0-D3(BJ)_entropy_at_298_K_J_per_mol_K": 24, "ωB97M-V_Gibbs_energy_at_1_bar_kJ_per_mol": {"298 K": 158, "500 K": 152, "700 K": 146}, "D3(BJ)_dispersion's_part_of_PBE0's_value_kJ_per_mol": 9.0}, "barrier": {"path": "One step, in the reactant's spin, in which one molecule of the co-reactant binds to the centre, and passes a hydrogen to the leaving ligand's donor atom. No other mechanism was searched, and one may be faster. Any complex of the two reactants isn't calculated here. Where a Lewis acid meets a base such as NH3 or H2O, the barrier from their complex can be higher by 100 kJ/mol or more.", "search": "It's the lowest found in 16 tries with the learned potential OrbMol-v2, refined in PBE0-D3(BJ). It was followed downhill to both sides in PBE0-D3(BJ) too.", "check_against_measurements": "This kind of step is unchecked, as the check had no such case. A check on 9 measured activation energies (of β-hydride elimination from alkyls of B, Al and Ga, and of the decay of SiH4, Si2H6 and GeH4) missed its marks, as only 5 gave a saddle in PBE0. With ωB97M-V added for such saddles, 9 of the same cases give one, and ωB97M-V is off by a mean of 10 kJ/mol (6.3%), and most on Si2H6, whose saddle lies under its products. Its changes between like molecules are 83% off, and too few are clear for a verdict.", "notes": ["In enthalpy the saddle lies below the separate products, so parting those takes more than this barrier."], "from_the_separate_reactants_to_the_saddle_without_tunnelling": {"enthalpy_at_298_K_kJ_per_mol": {"ωB97M-V": 130.0, "PBE0-D3(BJ)": 109.7, "r²SCAN-D4": 94.2, "ωB97M(2)": 129.8, "CCSD(T)": 119.5}, "agreement": "The 5 values agree on its sign. They span 36 kJ/mol, or 28% of ωB97M-V's.", "its_parts_kJ_per_mol": {"ωB97M-V electronic energy": 137.0, "spin–orbit shift": -0.4, "PBE0-D3(BJ) zero-point energy": -1.8, "heating to 298 K": -4.7}, "PBE0-D3(BJ)_entropy_at_298_K_J_per_mol_K": -154, "ωB97M-V_Gibbs_energy_at_1_bar_kJ_per_mol": {"298 K": 176, "500 K": 208, "700 K": 240}, "D3(BJ)_dispersion's_part_of_PBE0's_value_kJ_per_mol": -12.3}, "saddle_in_PBE0-D3(BJ)": {"imaginary_wavenumber_cm⁻¹": 492, "breaking": [{"bond": "N–H", "length_Å": 1.567, "order": 0.25}, {"bond": "Ir–C", "length_Å": 3.177, "order": 0.0}], "forming": [{"bond": "C–H", "length_Å": 1.211, "order": 0.6}, {"bond": "Ir–N", "length_Å": 2.058, "order": 0.49}], "moving_hydrogen's_intrinsic_charge_e": 0.24, "centre's_intrinsic_charge_e": 0.5, "atoms_Å": "Ir 0.000 0.000 0.000; C -0.432 -2.509 1.901; C 0.464 -2.277 0.765; C 1.485 -1.425 1.182; C 1.285 -1.131 2.587; C 0.210 -1.830 3.025; H -0.885 -3.489 2.024; H 0.447 -2.834 -0.161; H 2.422 -1.276 0.667; H 1.901 -0.461 3.167; H -0.198 -1.797 4.026; C 1.619 0.496 -0.753; O 2.599 0.810 -1.252; C -0.814 1.478 -0.718; O -1.315 2.405 -1.158; N -1.832 -0.559 0.751; H -1.332 -1.736 1.655; H -2.457 0.200 1.000; H -2.339 -1.130 0.081"}}, "rates": {"method": "Transition-state theory for this one path, with no tunnelling or recrossing, for a free precursor molecule in 100 Pa of the co-reactant. It's capped where the step or its reverse would outrun the collisions of hard spheres 5 Å across. Where the two bind by over about 90 kJ/mol, most of the precursor can be held as their complex, and reacts more slowly than this. It's the forward rate alone, in the high-pressure limit, so a small molecule at a reactor's pressure can be far slower, and a surface far faster. The rates aren't checked against measurements, and an error of 10 kJ/mol changes one 8-fold at 300 °C. The methods share their entropies, whose error can be tenfold too, and isn't in the spread.", "200 °C": {"log10_of_the_rate_per_s": {"ωB97M-V": -12.5, "PBE0-D3(BJ)": -10.2, "r²SCAN-D4": -8.5, "ωB97M(2)": -12.4, "CCSD(T)": -11.3}, "spread_across_methods_in_powers_of_ten": 4.0, "in_ωB97M-V": {"set_by": "the saddle", "ΔH_kJ_per_mol": 130, "log10_of_the_prefactor_of_exp(−ΔH/RT)_per_s": 1.9}}, "300 °C": {"log10_of_the_rate_per_s": {"ωB97M-V": -9.9, "PBE0-D3(BJ)": -8.1, "r²SCAN-D4": -6.7, "ωB97M(2)": -9.9, "CCSD(T)": -9.0}, "spread_across_methods_in_powers_of_ten": 3.3, "in_ωB97M-V": {"set_by": "the saddle", "ΔH_kJ_per_mol": 130, "log10_of_the_prefactor_of_exp(−ΔH/RT)_per_s": 2.0}}, "400 °C": {"log10_of_the_rate_per_s": {"ωB97M-V": -8.1, "PBE0-D3(BJ)": -6.5, "r²SCAN-D4": -5.3, "ωB97M(2)": -8.1, "CCSD(T)": -7.3}, "spread_across_methods_in_powers_of_ten": 2.8, "in_ωB97M-V": {"set_by": "the saddle", "ΔH_kJ_per_mol": 131, "log10_of_the_prefactor_of_exp(−ΔH/RT)_per_s": 2.1}}}, "species": [{"species": "IrCp(CO)2", "name": "dicarbonyl(cyclopentadienyl)iridium", "formula": "C7H5IrO2", "spin": "singlet", "spins_tried": ["singlet", "triplet"], "starts_relaxed": {"by the learned potential": 30, "by DFT, until clearly higher": 2}, "in_PBE0-D3(BJ)": {"bonds_to_the_centre": [{"ligand": "Cp", "count": 1, "binds": "by 5 of its 5 possible donor atoms", "distances_Å": {"Ir–C": [2.244, 2.246, 2.28, 2.285, 2.286]}, "sum_of_those_bonds'_orders": 1.05, "ligand's_intrinsic_charge_e": -0.37}, {"ligand": "CO", "count": 2, "distances_Å": {"Ir–C": 1.841}, "bond_order": 1.13, "relaxed_force_constant_N_per_m": 442, "ligand's_intrinsic_charge_e": -0.13}], "angles_degrees": {"C–Ir–C": [88], "C–Ir–Cp": [136]}, "centre's_charge_e": {"intrinsic": 0.62, "Bader": 0.54}, "dipole_moment_D": 3.86, "highest_filled_level_eV": -6.08, "orbital_gap_eV": 5.3, "zero_point_energy_kJ_per_mol": 267.9, "entropy_at_298_K_J_per_mol_K": 407, "strongest_harmonic_infrared_bands_[cm⁻¹,km/mol]": [[579, 31], [627, 35], [828, 64], [2074, 978], [2138, 930]], "atoms_Å": "Ir 0.000 0.000 0.000; C -0.504 -1.949 1.071; C 0.795 -2.039 0.503; C 1.648 -1.087 1.152; C 0.866 -0.374 2.082; C -0.472 -0.882 2.008; H -1.358 -2.554 0.816; H 1.103 -2.739 -0.258; H 2.696 -0.936 0.950; H 1.206 0.424 2.722; H -1.304 -0.541 2.603; C 0.405 0.246 -1.779; O 0.660 0.389 -2.888; C -1.034 1.520 -0.104; O -1.682 2.464 -0.161"}}, {"species": "NH3", "name": "ammonia", "formula": "H3N", "smiles": "N", "spin": "singlet"}, {"species": "Ir(NH2)(CO)2", "name": "amidodicarbonyliridium", "formula": "C2H2IrNO2", "spin": "singlet", "spins_tried": ["singlet", "triplet"], "starts_relaxed": {"by the learned potential": 30, "by DFT, until clearly higher": 12}, "in_PBE0-D3(BJ)": {"bonds_to_the_centre": [{"ligand": "NH2", "count": 1, "distances_Å": {"Ir–N": 1.896}, "bond_order": 0.81, "relaxed_force_constant_N_per_m": 430, "ligand's_intrinsic_charge_e": -0.35}, {"ligand": "CO", "count": 2, "distances_Å": {"Ir–C": 1.829}, "bond_order": 1.16, "relaxed_force_constant_N_per_m": 404, "ligand's_intrinsic_charge_e": -0.06}], "angles_degrees": {"C–Ir–C": [84], "C–Ir–N": [138]}, "centre's_charge_e": {"intrinsic": 0.47, "Bader": 0.66}, "dipole_moment_D": 2.55, "highest_filled_level_eV": -7.12, "orbital_gap_eV": 5.21, "zero_point_energy_kJ_per_mol": 114.7, "entropy_at_298_K_J_per_mol_K": 351, "strongest_harmonic_infrared_bands_[cm⁻¹,km/mol]": [[658, 82], [715, 78], [2090, 1157], [2158, 581], [3554, 42]], "atoms_Å": "Ir 0.000 0.000 0.000; N -1.667 0.369 0.824; H -2.567 0.290 0.371; H -1.784 0.672 1.781; C 1.274 0.904 -0.951; O 2.026 1.534 -1.539; C 1.114 -1.432 -0.229; O 1.758 -2.372 -0.331"}}, {"species": "CpH", "name": "cyclopentadiene", "formula": "C5H6", "smiles": "C1=CCC=C1", "spin": "singlet"}], "run_times": ["search over shapes, conformers and spins, with the learned potential OrbMol-v2, 4 runs (4 to 15 atoms): 11 to 74 s each on 4 vCPUs (AMD EPYC, Intel Xeon).", "PBE0-D3(BJ) relaxations and vibrations, in the DFT code (15 atoms): 437 s on 8 vCPUs (AMD EPYC).", "single points in four functionals, with PBE0's charges and bond orders, in the DFT code, 2 runs (15 to 19 atoms): 157 to 198 s each on 8 vCPUs (AMD EPYC).", "PBE0-D3(BJ) relaxations and vibrations, in the DFT code, 3 runs (4 to 11 atoms): 7 to 2,965 s each on 4 vCPUs (AMD EPYC).", "single points in four functionals, with PBE0's charges and bond orders, in the DFT code, 3 runs (4 to 11 atoms): 15 to 130 s each on 4 vCPUs (AMD EPYC).", "PBE0 single points without and with spin–orbit coupling, in the DFT code, 2 runs (15 to 19 atoms): 9 to 15 s each on 8 vCPUs (AMD EPYC).", "CCSD(T) in a triple-zeta basis, and MP2 in a quadruple-zeta one, in the DFT code (15 atoms): 239 s on 32 vCPUs (AMD EPYC).", "PBE0 single points without and with spin–orbit coupling, in the DFT code, 3 runs (4 to 11 atoms): 3 to 9 s each on 4 vCPUs (AMD EPYC).", "CCSD(T) in a triple-zeta basis, and MP2 in a quadruple-zeta one, in the DFT code (4 atoms): 3 s on 4 vCPUs (AMD EPYC).", "CCSD(T) in a triple-zeta basis, and MP2 in a quadruple-zeta one, in the DFT code (8 atoms): 55 s on 16 vCPUs (AMD EPYC).", "CCSD(T) in a triple-zeta basis, and MP2 in a quadruple-zeta one, in the DFT code (11 atoms): 24 s on 8 vCPUs (AMD EPYC).", "search for the saddle point, with the learned potential OrbMol-v2 (19 atoms): 257 s on 4 vCPUs (AMD EPYC).", "PBE0-D3(BJ) saddle search and vibrations, in the DFT code (19 atoms): 1,058 s on 8 vCPUs (AMD EPYC).", "CCSD(T) in a triple-zeta basis, and MP2 in a quadruple-zeta one, in the DFT code (19 atoms): 27 s on one H200."]}